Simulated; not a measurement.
{"formula": "Zn2TaN3", "space_group": "Cmc2_1", "property": "point defect", "of": {"defect": "interstitial N"}, "method": {"name": "r²SCAN supercell at one k-point, searched from several starting structures in PBEsol, relaxed in VASP, given its energies by single points in our DFT code, corrected for its size, and set against HSE06's band edges", "program": "VASP 6.6.1 for the supercells' structures, with our DFT code for their energies, our DFT code for the band edges and the permittivity, and pydefect 0.10.1 for the correction", "known_error": "This sort of defect wasn't checked systematically, but donors' levels deeper than 0.1 eV were 0.4 eV from measured ones on average, and anion vacancies' 0.6 eV; formation energies were 0.5 eV off for Schottky and Frenkel pairs, nearly all in halides, and a like calculation of neutral oxygen vacancies was 0.8 eV off. All those tests but the oxygen vacancies' had VASP's energies for the supercells, and not our DFT code's. The cells weren't relaxed again in our DFT code, which would usually change the energies only slightly. A capture's relaxation and emission peak are more sensitive to that."}, "notes": ["Charges from +3 to −3 were calculated, in a supercell of 72 atoms whose images lie 9.8 Å apart. There, at one mean-value k-point, away from Γ, VASP relaxed 24 defect structures with PBEsol, and then, with r²SCAN, the best at each charge that the defect held. A relaxation stops, often at its first step in the second functional, once it is predicted to gain under 4 meV more in the first or 8 meV in the second, and that gain is counted. One that runs out of steps may have up to 50 meV left. The size correction (after Kumagai and Oba) uses a static permittivity of 11.3 to 12.6 by axis.", "The remaining notes are on the crystal's structure and ground state.", "The gap in r²SCAN is typically 20 to 30% too narrow, by our tests."], "caution": "Some of these results are doubtful; see the notes after them.", "structure": {"cell": {"a": 9.798, "b": 5.733, "c": 5.376}, "sites": [["Zn", "8b", 0.1721, 0.1616, 0], ["Ta", "4a", 0, 0.3298, 0.4902], ["N", "4a", 0, 0.3462, 0.8588], ["N", "8b", 0.1596, 0.1699, 0.3776]], "relaxed_in": "r²SCAN", "starting_structure": "a calculated one from the Materials Project"}, "values": {"host_band_gap_eV": 3.5, "stable_charges": [2, 1, 0, -1, -3], "transition_levels": [{"charges": "+2/+1", "above_valence_band_eV": 0.58, "below_conduction_band_eV": 2.92}, {"charges": "+1/0", "above_valence_band_eV": 1.42, "below_conduction_band_eV": 2.08}, {"charges": "0/-1", "above_valence_band_eV": 2.25, "below_conduction_band_eV": 1.25}, {"charges": "-1/-3", "above_valence_band_eV": 3.32, "below_conduction_band_eV": 0.18}], "formation_energy_with_fermi_level_at_valence_band_top_eV": {"+3": 1.23, "+2": 1.22, "+1": 1.8, "0": 3.22, "-1": 5.47, "-2": 9.22, "-3": 12.1}, "formation_energy_with_fermi_level_in_mid_gap_eV": 3.22, "growth_for_these_energies": {"chemical_potentials_from_elements_at_0_K_eV": {"N": -0.55}, "in_equilibrium_with": ["elemental Zn", "solid Ta₃N₅ from the Materials Project"]}, "unpaired_electrons": {"+2": 1, "+1": 0, "0": 1, "-1": 0, "-3": 0}}, "ground_state": {"method": "r²SCAN", "program": "our DFT code", "energy_above_hull_meV_per_atom": 0, "magnetic_order": "none"}, "notes_on_the_results": {"notes": ["Aligned by the mean electrostatic potential, HSE06's valence-band top lies 0.60 eV below r²SCAN's, and its conduction-band bottom 0.25 eV above r²SCAN's, whose gap is 2.65 eV with the supercell's settings. These values leave out spin–orbit coupling, which narrows the ground state's gap by 0.04 eV. Unless it is said below, a deep level stays put while those edges move, so its depth changes by that edge's shift.", "The formation energies and levels are from single points in our DFT code with r²SCAN, at the same k-point, on the structures that VASP relaxed: the perfect cell's and the defect's at charges of +3, +2, +1, 0, −1, −2 and −3. The elements' energies are our DFT code's too, as the chemical potentials are. The structures, the spins, the orbitals that decide which states count and the relaxation that follows a capture are VASP's. So are r²SCAN's own gap and band edges above.", "The level (−1/−3) takes more than one electron at once (negative U), and there the charge −2 lies 0.43 eV higher.", "At a charge of −3, it has 1 Zn at 1.85 Å and 2 Ta at 1.94 to 1.96 Å, and 2 N atoms have moved 0.6 to 0.8 Å away from it. At a charge of −1, it has 1 N at 1.42 Å, and one N atom has moved 0.7 Å away from it. At a charge of 0, with one unpaired electron and 71% of the atoms' spin on two N, it has 1 N at 1.37 Å. At a charge of +1, it has 1 N at 1.27 Å. At a charge of +2, with one unpaired electron and 56% of the atoms' spin on two N, it has 1 N at 1.21 Å.", "By these energies the crystal can't form from N₂ at 1000 K and 1 bar (−1.03 eV for N), so the growth that needs the least of that gas is taken, whether or not it is the best. From its element at 0 K, whatever else that would form, it costs 0.55 eV less.", "That near the conduction-band bottom, and at so high a charge, (−1/−3) may not lie in the gap at all, given the error of the correction for the cell's size. Not every starting structure settled in the search for a distortion that traps a hole at a charge of −3, so a lower state at a charge of −2 may have been missed.", "These further numbers aren't settled. At a charge of −2 the search for a trapped hole found one that is bound by 2.54 eV, but without the hole that structure relaxes in PBEsol to 0.14 eV below the counted one at −3. The distortion that traps the hole costs 0.58 eV, so that its light would peak at 0.37 eV.", "At a charge of +3, where it isn't stable, the last carriers may be the band's own, which only so small a cell holds near the defect. The size correction reaches 1.6 eV, so the energy at a charge of +3 is less sure. The level (+2/+1) lies inside r²SCAN's own valence band, and would leave the gap if it moved with that edge to HSE06's. The level (−1/−3) lies inside r²SCAN's own conduction band, and would leave the gap if it moved with that edge to HSE06's. Each charge's spin was chosen in PBEsol, at a k-point that splits degenerate levels, so a higher one may be the true one. Only its likeliest places were calculated, so a lower one may have been missed. Only the nearest neighbours are listed, so longer bonds may be left out. HSE06 often makes so wide a gap too narrow, by a few tenths of an eV or, in the widest, by over 2 eV, so levels may lie further from one edge or both than is given, and one just inside the true gap may be missed. The edges' error also passes into the formation energies of charged states, and of those with a shallow or localised carrier.", "At some charges this defect may be lower with a carrier that traps itself beside it, since such a trap wasn't sought at every charge. So the values that this is likeliest to change aren't given, and the others are for the structures that were found."]}, "run_times": {"this_property": ["Our DFT code, r²SCAN single point, 9 runs: from 10 s (12 atoms, 72 k-points) to 98 s (73 atoms, 1 k-point, spin-polarised, charged cell) on 4 vCPUs, summing to 9.7 min.", "Our DFT code, HSE06 single point with band energies (12 atoms, 64 k-points, bands at 2 k-points): 38 s on 16 vCPUs (AMD EPYC).", "Our DFT code, r²SCAN single point with band energies (12 atoms, 126 k-points, bands at 4 k-points): 13 s on 4 vCPUs (AMD EPYC).", "Our DFT code, r²SCAN DFPT Γ-point phonons, permittivity and Born charges with their ground state (12 atoms, 90 k-points, further k-points of its own for the field's response): 39 s on 16 vCPUs (Intel Xeon).", "pydefect, finite-size charge corrections, 34 runs: 2 to 6 s each on 4 vCPUs, summing to 85 s.", "Its runs, timed or not, include those on the perfect crystal, and any on an element, but not those behind its hull of competing phases."]}}